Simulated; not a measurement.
{"formula": "K2N3", "space_group": "Fdd2", "property": "band gap", "method": {"name": "HSE06, without phonons or spin–orbit coupling", "program": "dft", "known_error": "In our tests HSE06 closed several narrow gaps, of up to 0.3 eV, and an optical one of 0.75 eV. A zero can also be false where the real crystal has a lower symmetry."}, "notes": ["The calculation keeps the crystal's symmetry, so it could miss a gap that needs orbitals or charges to order, or atoms to pair.", "The remaining notes are on the crystal's structure and ground state.", "r²SCAN makes azides too stable beside N₂. So an azide can seem stable though the real one would release energy by giving off N₂."], "structure": {"cell": {"a": 10.37, "b": 30.532, "c": 4.209}, "sites": [["K", "16b", 0.0443, 0.19, 0], ["N", "8a", 0, 0, 0.2499], ["N", "16b", 0.1112, 0.4924, 0.7499]], "relaxed_in": "r²SCAN+rVV10", "starting_structure": "a calculated one from the Alexandria database"}, "values": {"band_gap_eV": 0.0}, "ground_state": {"method": "r²SCAN+rVV10", "program": "dft", "energy_above_hull_meV_per_atom": 115, "band_gap_eV": 0.0, "magnetic_order": "none"}, "run_times": {"this_property": ["HSE06 single point with band energies (10 atoms, 120 k-points, bands at 2 k-points): 43 s on 32 vCPUs (Intel Xeon)."]}}